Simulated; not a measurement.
{"formula": "Rb2SrSnO4", "space_group": "I-4", "property": "effective masses", "method": {"name": "r²SCAN without spin–orbit coupling or phonons, as the bare bands' conductivity masses, averaged over each edge's carriers at 300 K", "program": "The DFT code and BoltzTraP2 26.3.1", "known_error": "We have no test on bands as narrow as its holes', whose masses depend strongly on the functional, and whose real carriers often hop as small polarons, while in our tests the electrons' masses of 12 semiconductors were 8% off HSE06's."}, "notes": ["A carrier's mass is the harmonic mean over directions.", "The distance to the next band is the least at one k-point, among the states within 0.1 eV of the edge.", "Coordinates of k are in the reciprocal axes of the conventional cell.", "The remaining notes are on the crystal's structure and ground state.", "The gap in r²SCAN is typically 20 to 30% too narrow, by our tests."], "values": {"electron_mass_mₑ": 0.44, "electron_masses_by_direction_mₑ": {"in the ab plane": 0.45, "along c": 0.43}, "electron_density_of_states_mass_mₑ": 0.44, "effective_density_of_conduction_states_at_300_K_per_cm3": 7.3e+18, "conduction_bottom_at": "Γ", "distance_to_the_next_conduction_band_eV": 3.45, "hole_mass_mₑ": 8.1, "hole_masses_by_direction_mₑ": {"in the ab plane": 5.9, "along c": 31}, "hole_density_of_states_mass_mₑ": 17, "effective_density_of_valence_states_at_300_K_per_cm3": 1.7e+21, "valence_top_at": "near k = (0.55, 0.03, 0)", "distance_to_the_next_valence_band_eV": 0.0}, "structure": {"cell": {"a": 6.339, "c": 8.61}, "sites": [["Rb", "2a", 0, 0, 0], ["Rb", "2c", 0, 0.5, 0.25], ["Sr", "2b", 0, 0, 0.5], ["Sn", "2d", 0, 0.5, 0.75], ["O", "8g", 0.1595, 0.2869, 0.6325]], "relaxed_in": "r²SCAN", "starting_structure": "a calculated one from the Alexandria database"}, "ground_state": {"method": "r²SCAN", "program": "dft", "energy_above_hull_meV_per_atom": 68, "magnetic_order": "none"}, "run_times": {"this_property": ["r²SCAN single point with band energies, 4 runs (8 atoms, 4×4×4 k-mesh): from 5 s (bands at 1 k-point) to 15 s (bands at 52 k-points) on 4 vCPUs (AMD EPYC), summing to 35 s.", "r²SCAN single point with band energies, 3 runs (8 atoms, 4×4×4 k-mesh): from 5 s to 12 s (both of those: bands at 320 k-points) on 16 vCPUs (AMD EPYC), summing to 24 s.", "BoltzTraP2, band interpolation and Boltzmann transport (8 atoms, 7 bands, 476 irreducible k-points): 23 s on 4 vCPUs (Intel Xeon).", "Together these used 10 vCPU-minutes."]}}